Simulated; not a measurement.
{"formula": "MgSiO3", "space_group": "C2/c", "property": "self-trapping of a carrier as a small polaron", "of": {"carrier": "electron"}, "method": {"name": "r²SCAN supercell at one k-point, searched from several distortions in PBEsol, with the carrier's self-interaction avoided by taking its energy from an orbital of the distorted, neutral cell and its forces from a run with a twentieth of it, and corrected for the cell's size", "program": "VASP 6.6.1, with our DFT code for the permittivities, and pydefect 0.10.1 for the correction", "known_error": "In 34 cases in oxides and halides, of which only three were free holes, it agreed with measurement on whether a carrier traps itself."}, "notes": ["The supercell has 80 atoms, and its images lie 9.6 Å apart. In that cell, at one mean-value k-point, away from Γ, VASP relaxed two starting distortions with PBEsol, and then with r²SCAN the lowest that stayed localised. In r²SCAN, at that k-point, the undistorted cell's lowest empty orbital is 68% on O, 17% on Si and 15% on Mg, counting only what lies within spheres about the atoms, which would miss much of it if it is s-like. The electron's level is the energy of the lowest empty orbital of the distorted, neutral cell.", "The remaining notes are on the crystal's structure and ground state.", "A real form can lie above another if it is made at high pressure or temperature. DFT can also misrank two forms, as r²SCAN puts rutile above anatase, and hcp Co above bcc.", "The gap in r²SCAN is typically 20 to 30% too narrow, by our tests."], "caution": "Some of these results are doubtful; see the notes after them.", "structure": {"cell": {"a": 9.39, "b": 8.818, "c": 4.993, "beta": 102.45}, "sites": [["Mg", "4e", 0, 0.0958, 0.25], ["Mg", "4e", 0, 0.7286, 0.25], ["Si", "8f", 0.2017, 0.4095, 0.2853], ["O", "8f", 0.1211, 0.2656, 0.1322], ["O", "8f", 0.1218, 0.0916, 0.6408], ["O", "8f", 0.1469, 0.4419, 0.5785]], "relaxed_in": "r²SCAN", "starting_structure": "a calculated one from the Materials Project"}, "values": {"trapping_energy_eV": null}, "ground_state": {"method": "r²SCAN", "program": "our DFT code", "energy_above_hull_meV_per_atom": 9, "magnetic_order": "none"}, "notes_on_the_results": {"notes": ["The numbers below aren't settled, and the electron may not be trapped at all, since it is spread over many atoms, and bound only by the correction for the cell's size.", "The electron traps itself, and gains 0.26 eV over a free one at the conduction-band bottom. Its level lies 3.47 eV below that edge, and the distortion costs 3.21 eV of that. But little of this electron lies on any one atom. Beside defects, such electrons came out up to 1 eV deeper than in HSE06, so it may really be free.", "14% of its orbital is on one Si, with 13% on another Si and 63% in all on six O nearby. The first Si's 4 bonds to O, of 1.59 to 1.68 Å, lengthen by between 0.02 and 0.18 Å. The Si moves 0.29 Å relative to those neighbours. Of the atoms that hold it, two Si close from 3.53 to 2.87 Å. Another bond of 1.68 Å, between one O and one Si, lengthens by 0.16 Å.", "These energies already include pydefect's correction for the cell's small size, mostly for the ions' polarisation beyond it. It lowers the electron's energy by 0.51 eV and deepens its level by 0.99 eV, but those parts depend on the supercell, and only the totals belong to the crystal. The correction uses a high-frequency permittivity of 2.8, and a static permittivity of 6.1 to 8.3 by axis.", "Hopping barrier: not settled, since at a hop's midpoint the carrier spreads too far for this cell to show whether it is still bound.", "The remaining notes are on the crystal's structure and ground state.", "The crystal lies 9 meV per atom above another structure of this formula, a measured one (COD 1548551) in space group P2_1/c."]}, "run_times": {"this_property": ["Our DFT code, r²SCAN single point (20 atoms, 48 k-points): 9 s on 4 vCPUs (AMD EPYC).", "Our DFT code, r²SCAN DFPT Γ-point phonons, permittivity and Born charges with their ground state (20 atoms, 48 k-points, further k-points of its own for the field's response): 43 s on 16 vCPUs (AMD EPYC).", "pydefect, finite-size charge corrections, 2 runs: 3 to 5 s each on 4 vCPUs (AMD EPYC)."]}}